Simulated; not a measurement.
{"formula": "KOsBr6", "space_group": "R-3m", "property": "magnetic ground state among collinear orders", "method": {"name": "r²SCAN+rVV10", "program": "dft", "known_error": "On insulators without a U in our tests, it told rightly whether a magnet has a net moment or is an antiferromagnet in 124 of 135, missed measured ordered moments by 0.4 μB on average, and gave an order to 9 of 22 that really have none. Its competing phases and elements may have used any of our builds. Put on one zero, their energies agreed within 0.13 meV per atom in nine of ten, but about one magnetic run in fifty ended in another state."}, "notes": ["The moments are spins alone, and a site's is that within a sphere whose radius is about 0.4 of its atom's shortest bond. That holds only a third to three quarters of a 4d or 5d ion's spin.", "The values with spin–orbit coupling rest on a further run, with no atom moved and the spins started along c. All the others leave it out.", "Without a U, the gap in r²SCAN+rVV10 of a compound with moments on an open d shell can be several times too narrow.", "The magnetic orders were compared without spin–orbit coupling, which is strong on Os, and can change which is lowest."], "caution": "Some of these results are doubtful; see the notes after them.", "values": {"magnetic_order": "antiferromagnetic", "kind_of_order_is_decided_in_this_method": true, "net_moment_μB_per_formula_unit": 0.0, "site_moments_μB": {"Os": [1.66, -1.66], "Br": [0.07, -0.07]}, "with_spin_orbit": {"sizes_of_spin_moments_μB": {"Os": 1.57}}, "without_it_on_the_same_k_points": {"sizes_of_spin_moments_μB": {"Os": 1.66}}, "list_of_orders": [{"order": "the ground state's order (spins opposed in all of the Os–Os pairs at 6.44 Å)", "energy_meV_per_magnetic_atom": -39}, {"order": "spins opposed in 2/3 of the Os–Os pairs at 6.44 Å", "energy_meV_per_magnetic_atom": -28}, {"order": "spins opposed in 1/3 of the Os–Os pairs at 6.44 Å", "energy_meV_per_magnetic_atom": -14.9}, {"order": "parallel spins", "energy_meV_per_magnetic_atom": 0}]}, "structure": {"cell": {"a": 9.944, "c": 8.603}, "sites": [["K", "3a", 0, 0, 0], ["Os", "3b", 0, 0, 0.5], ["Br", "18h", 0.1165, 0.8835, 0.6658]], "relaxed_in": "r²SCAN+rVV10", "starting_structure": "a calculated one, made by putting other elements into a structure from the Materials Project or the Crystallography Open Database and relaxing it with the learned potential PET-OMat"}, "ground_state": {"method": "r²SCAN+rVV10", "program": "dft", "energy_above_hull_meV_per_atom": 23}, "notes_on_the_results": {"notes": ["By their coarse meshes of k-points, the list's energies can be several meV off.", "The crystal's strongest bonds, judged by their lengths, formed chains before its relaxation, and now form a three-dimensional network.", "The crystal lies 23 meV per atom above another structure of this formula, one from Alexandria in space group C2/c.", "Spins are opposed in all of the Os–Os pairs at 6.42 Å and in none at 8.12 Å. The spins form alternating (001) layers, 2.9 Å apart. With its spins parallel, the net moment is 3.00 μB per formula unit, which counts the spin outside the spheres too.", "This is the lowest state found from eight collinear starts. The list's distances and energies, per Os, are from rougher runs with fewer k-points, on the structure relaxed from parallel spins. With the two compared states relaxed and with the full k-points, this state lies 40 meV per Os below parallel spins. The list leaves out the state without moments, which lies at +703."]}}